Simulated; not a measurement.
{"series": "Core levels of the products of the adsorption of the compounds M(NMe2)4 on hydroxylated monoclinic HfO₂(-111), with 2.3 terminal OH, 2.3 bridging OH and 2.3 H₂O per nm²", "what_changes": "the central atom M", "about": "These values are gathered from the members' own records, and the series may have further members that aren't given here. A pair of members is compared in the methods that have both. The methods disagree on it if two put it in opposite orders, each by more than any stated margin, and it's otherwise too close to tell if one is within that margin. Signs are counted likewise. A percentage is null where the mean size is within the margin. Agreement between methods doesn't show that they're right.", "quantities": [{"quantity": "shift of the named atom's line from the free molecule's, in eV", "methods_and_checks": ["Plane-wave PAW DFT in VASP 6.6.1, as the difference of total energies with and without a core hole, corrected on a surface for the hole's periodic images. Each functional takes the same structure, which r²SCAN+rVV10 in our DFT code relaxed, mostly from a learned potential's proposal. Each element's binding energies are tied to one measured line, so the functionals' agreement on their size shows little, and it's their changes between members that test them. The runs have a frozen core, and on our test molecules r²SCAN's 2p shifts of Al, Si, P and S were on average 6 to 7% larger than all-electron PySCF's, by up to 0.6 eV, and some metals' were off by as large a share or more. A small shift whose initial- and final-state parts nearly cancel can be off by a larger one. A member with unlike atoms of an element gives the sort that its note names. Unless the quantity names an element, that atom can be of another element from one member to the next, as the one that binds comes first. Outside metals each face has its own zero, its vacuum level, so a change of binding energy between faces includes that of their potentials, and spectra wouldn't show it as it stands. Members can differ in their site and coverage, and their own records have the known errors."], "members": [{"member": "Zr(NMe2)4", "note": "3d5/2 of Zr in C8H26N4Zr, bonded to 4 N, and to O of the surface; counted from free Zr(NMe2)4's Zr bonded to 4 N; its sort is unchecked against measurements", "r²SCAN": 1.19, "HSE06": 1.26, "PBEsol": 1.12}, {"member": "Sn(NMe2)4", "note": "3d5/2 of Sn in C8H25N4Sn, bonded to 4 N, and to 2 O of the surface; counted from free Sn(NMe2)4's Sn bonded to 4 N; its sort is unchecked against measurements", "r²SCAN": -0.22, "HSE06": -0.16, "PBEsol": -0.33}, {"member": "Hf(NMe2)4", "note": "4f7/2 of Hf in C6H19HfN3, bonded to 3 N, and to 3 O of the surface; counted from free Hf(NMe2)4's Hf bonded to 4 N; its sort is unchecked against measurements", "r²SCAN": 0.61, "HSE06": 0.63, "PBEsol": 0.5}], "agreement": {"margin": 0.1, "all methods": {"on_each_member's_sign": {"agree": 3, "disagree": 0}, "on_each_pair's_order": {"agree": 3, "disagree": 0}}, "HSE06 against r²SCAN": {"on_each_member's_sign": {"agree": 3, "disagree": 0}, "on_each_pair's_order": {"agree": 3, "disagree": 0}, "mean_difference": 0.05, "mean_absolute_difference_as_percent_of_the_mean_size": 7.4, "mean_absolute_difference_in_changes_between_members_as_percent_of_their_mean_size": 3.5}, "PBEsol against r²SCAN": {"on_each_member's_sign": {"agree": 3, "disagree": 0}, "on_each_pair's_order": {"agree": 3, "disagree": 0}, "mean_difference": -0.0967, "mean_absolute_difference_as_percent_of_the_mean_size": 14.4, "mean_absolute_difference_in_changes_between_members_as_percent_of_their_mean_size": 2.8}}}, {"quantity": "N 1s binding energy from the clean face's vacuum level, in eV", "methods_and_checks": ["Plane-wave PAW DFT in VASP 6.6.1, as the difference of total energies with and without a core hole, corrected on a surface for the hole's periodic images. Each functional takes the same structure, which r²SCAN+rVV10 in our DFT code relaxed, mostly from a learned potential's proposal. Each element's binding energies are tied to one measured line, so the functionals' agreement on their size shows little, and it's their changes between members that test them. The runs have a frozen core, and on our test molecules r²SCAN's 2p shifts of Al, Si, P and S were on average 6 to 7% larger than all-electron PySCF's, by up to 0.6 eV, and some metals' were off by as large a share or more. A small shift whose initial- and final-state parts nearly cancel can be off by a larger one. A member with unlike atoms of an element gives the sort that its note names. Unless the quantity names an element, that atom can be of another element from one member to the next, as the one that binds comes first. Outside metals each face has its own zero, its vacuum level, so a change of binding energy between faces includes that of their potentials, and spectra wouldn't show it as it stands. Members can differ in their site and coverage, and their own records have the known errors."], "members": [{"member": "Zr(NMe2)4", "note": "1s of N in C8H26N4Zr, bonded to H, 2 C and Zr; its sort is unchecked against measurements", "r²SCAN": 404.68, "HSE06": 404.81, "PBEsol": 404.7}, {"member": "Sn(NMe2)4", "note": "1s of N in C8H25N4Sn, bonded to 2 C and Sn, and to Hf of the surface; its sort is unchecked against measurements", "r²SCAN": 402.95, "HSE06": 403.04, "PBEsol": 403.07}, {"member": "Hf(NMe2)4", "note": "1s of N in C6H19HfN3, bonded to 2 C and Hf, and to Hf of the surface; its sort is unchecked against measurements", "r²SCAN": 402.8, "HSE06": 402.89, "PBEsol": 402.96}], "agreement": {"margin": 0.1, "all methods": {"on_each_member's_sign": {"agree": 3, "disagree": 0}, "on_each_pair's_order": {"agree": 3, "disagree": 0}}, "HSE06 against r²SCAN": {"on_each_member's_sign": {"agree": 3, "disagree": 0}, "on_each_pair's_order": {"agree": 3, "disagree": 0}, "mean_difference": 0.103, "mean_absolute_difference_as_percent_of_the_mean_size": 0.0, "mean_absolute_difference_in_changes_between_members_as_percent_of_their_mean_size": 2.1}, "PBEsol against r²SCAN": {"on_each_member's_sign": {"agree": 3, "disagree": 0}, "on_each_pair's_order": {"agree": 3, "disagree": 0}, "mean_difference": 0.1, "mean_absolute_difference_as_percent_of_the_mean_size": 0.0, "mean_absolute_difference_in_changes_between_members_as_percent_of_their_mean_size": 7.4}}}, {"quantity": "C 1s binding energy from the clean face's vacuum level, in eV", "methods_and_checks": ["Plane-wave PAW DFT in VASP 6.6.1, as the difference of total energies with and without a core hole, corrected on a surface for the hole's periodic images. Each functional takes the same structure, which r²SCAN+rVV10 in our DFT code relaxed, mostly from a learned potential's proposal. Each element's binding energies are tied to one measured line, so the functionals' agreement on their size shows little, and it's their changes between members that test them. The runs have a frozen core, and on our test molecules r²SCAN's 2p shifts of Al, Si, P and S were on average 6 to 7% larger than all-electron PySCF's, by up to 0.6 eV, and some metals' were off by as large a share or more. A small shift whose initial- and final-state parts nearly cancel can be off by a larger one. A member with unlike atoms of an element gives the sort that its note names. Unless the quantity names an element, that atom can be of another element from one member to the next, as the one that binds comes first. Outside metals each face has its own zero, its vacuum level, so a change of binding energy between faces includes that of their potentials, and spectra wouldn't show it as it stands. Members can differ in their site and coverage, and their own records have the known errors."], "members": [{"member": "Zr(NMe2)4", "note": "1s of C in C8H26N4Zr, bonded to 3 H and N; its sort is unchecked against measurements", "r²SCAN": 291.11, "HSE06": 291.19, "PBEsol": 290.99}, {"member": "Sn(NMe2)4", "note": "1s of C in C8H25N4Sn, bonded to 3 H and N; the mean of 6 at 290.21 and 2 at 290.83 in r²SCAN; its sort is unchecked against measurements", "r²SCAN": 290.36, "HSE06": 290.41, "PBEsol": 290.3}, {"member": "Hf(NMe2)4", "note": "1s of C in C6H19HfN3, bonded to 3 H and N; the mean of 4 at 289.91 and 2 at 291.28 in r²SCAN; its sort is unchecked against measurements", "r²SCAN": 290.37, "HSE06": 290.42, "PBEsol": 290.3}], "agreement": {"margin": 0.1, "all methods": {"on_each_member's_sign": {"agree": 3, "disagree": 0}, "on_each_pair's_order": {"agree": 2, "disagree": 0, "too_close_to_tell": 1}}, "HSE06 against r²SCAN": {"on_each_member's_sign": {"agree": 3, "disagree": 0}, "on_each_pair's_order": {"agree": 2, "disagree": 0, "too_close_to_tell": 1}, "mean_difference": 0.06, "mean_absolute_difference_as_percent_of_the_mean_size": 0.0, "mean_absolute_difference_in_changes_between_members_as_percent_of_their_mean_size": 4.0}, "PBEsol against r²SCAN": {"on_each_member's_sign": {"agree": 3, "disagree": 0}, "on_each_pair's_order": {"agree": 2, "disagree": 0, "too_close_to_tell": 1}, "mean_difference": -0.0833, "mean_absolute_difference_as_percent_of_the_mean_size": 0.0, "mean_absolute_difference_in_changes_between_members_as_percent_of_their_mean_size": 8.0}}}, {"quantity": "shift from the substrate's own line, of a surface atom that the species has changed, in eV", "methods_and_checks": ["Plane-wave PAW DFT in VASP 6.6.1, as the difference of total energies with and without a core hole, corrected on a surface for the hole's periodic images. Each functional takes the same structure, which r²SCAN+rVV10 in our DFT code relaxed, mostly from a learned potential's proposal. Each element's binding energies are tied to one measured line, so the functionals' agreement on their size shows little, and it's their changes between members that test them. The runs have a frozen core, and on our test molecules r²SCAN's 2p shifts of Al, Si, P and S were on average 6 to 7% larger than all-electron PySCF's, by up to 0.6 eV, and some metals' were off by as large a share or more. A small shift whose initial- and final-state parts nearly cancel can be off by a larger one. A member with unlike atoms of an element gives the sort that its note names. Unless the quantity names an element, that atom can be of another element from one member to the next, as the one that binds comes first. Outside metals each face has its own zero, its vacuum level, so a change of binding energy between faces includes that of their potentials, and spectra wouldn't show it as it stands. Members can differ in their site and coverage, and their own records have the known errors."], "members": [{"member": "Zr(NMe2)4", "note": "1s of surface O bonded to H and Hf, and to Zr of the species; its sort is unchecked against measurements", "r²SCAN": 1.61, "HSE06": 1.62, "PBEsol": 1.45}, {"member": "Sn(NMe2)4", "note": "4f7/2 of surface Hf bonded to 6 O, and to N of the species; its sort is unchecked against measurements", "r²SCAN": 0.06, "HSE06": 0.11, "PBEsol": 0.04}, {"member": "Hf(NMe2)4", "note": "4f7/2 of surface Hf bonded to 6 O, and to N of the species; its sort is unchecked against measurements", "r²SCAN": -0.07, "HSE06": -0.06, "PBEsol": -0.07}], "agreement": {"margin": 0.1, "all methods": {"on_each_member's_sign": {"agree": 1, "disagree": 0, "too_close_to_tell": 2}, "on_each_pair's_order": {"agree": 3, "disagree": 0}}, "HSE06 against r²SCAN": {"on_each_member's_sign": {"agree": 1, "disagree": 0, "too_close_to_tell": 2}, "on_each_pair's_order": {"agree": 3, "disagree": 0}, "mean_difference": 0.0233, "mean_absolute_difference_as_percent_of_the_mean_size": 4.0, "mean_absolute_difference_in_changes_between_members_as_percent_of_their_mean_size": 2.4}, "PBEsol against r²SCAN": {"on_each_member's_sign": {"agree": 1, "disagree": 0, "too_close_to_tell": 2}, "on_each_pair's_order": {"agree": 3, "disagree": 0}, "mean_difference": -0.06, "mean_absolute_difference_as_percent_of_the_mean_size": 10.3, "mean_absolute_difference_in_changes_between_members_as_percent_of_their_mean_size": 9.5}}}]}